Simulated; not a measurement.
{"formula": "Mg2VCl6", "space_group": "C2/m", "property": "orbital make-up of the electronic states", "method": {"name": "r²SCAN+U+rVV10 (U = 1 eV on V), with Löwdin's projections of the states", "program": "our DFT code", "known_error": "In our tests on eleven compounds of Cr to Ni, VASP's U, which acts on other orbitals than our DFT code's, gave the d states 1 to 9 points more of the valence edge, in one made the lowest empty state another band's, and moved the d states' centre up by up to 0.4 eV and the anion's p down by up to 0.6 in the five where those were compared, while another choice of orbitals often changes a share by 10 to 60% of itself."}, "notes": ["Our DFT code projects the states on free atoms' orbitals, made orthogonal by Löwdin's method, and our own script averages over energy, so counts and shares are approximate.", "A shell's centre is the mean energy of the middle 80% of its filled states, over all its element's atoms, and its marks are the means around their 10% and 90% points. Its count includes its share of the bonds, so a formally empty shell has one too.", "Energies are from the valence-band top, and states are counted down to −17 eV. A shell may have gaps between its marks, so its centre is a mean and needn't be a level. Weight in a distant band can pull a mark far out, and the centre too.", "The U lowers the filled states of the shell that it acts on and raises the empty ones, so these figures depend on its size.", "The shares of the highest filled and the lowest empty state are means over any states that are degenerate with them. Those within 0.3 eV can differ, since a flatter band nearby can outweigh that state.", "The rest of the states lies in shells that aren't named, such as most elements' outer s, or in no orbital, as between the atoms. Most metals' empty p shells aren't projected on, so their neighbours' counts and shares take in part of that weight.", "The remaining notes are on the crystal's structure and ground state.", "In our tests on five chlorides and bromides, the gap in r²SCAN with a U was up to 1.5 eV too narrow.", "r²SCAN+U+rVV10 can choose the wrong magnetic order, or give one to a crystal that really has none."], "structure": {"cell": {"a": 15.657, "b": 3.606, "c": 7.173, "beta": 102.47}, "sites": [["Mg", "4i", 0.3335, 0, 0.6668], ["V", "2a", 0, 0, 0], ["Cl", "4i", 0.1631, 0, 0.0911], ["Cl", "4i", 0.17, 0, 0.5753], ["Cl", "4i", 0.4967, 0, 0.7573]], "relaxed_in": "r²SCAN+U+rVV10 (U = 1 eV on V)", "starting_structure": "a calculated one from the Alexandria database"}, "values": {"filled_shells": {"V 3d": {"electrons_per_atom": 3.6, "centre_eV": -0.82, "lower_mark_eV": -4.4, "upper_mark_eV": 0.0}, "Cl 3p": {"electrons_per_atom": 5.7, "centre_eV": -3.7, "lower_mark_eV": -5.1, "upper_mark_eV": -2.6}}, "shares_within_0.3_eV_of_the_valence_band_top_percent": {"V 3d": 88, "Cl 3p": 10, "the rest": 1}, "shares_within_0.3_eV_of_the_conduction_band_bottom_percent": {"V 3d": 81, "Cl 3p": 13, "the rest": 6}, "shares_of_the_highest_filled_state_percent": {"V 3d": 87, "Cl 3p": 12, "the rest": 1}, "shares_of_the_lowest_empty_state_percent": {"V 3d": 81, "Cl 3p": 12, "the rest": 7}}, "ground_state": {"method": "r²SCAN+U+rVV10", "program": "our DFT code", "energy_above_hull_meV_per_atom": 0, "magnetic_order": "antiferromagnetic"}, "run_times": {"this_property": ["Our DFT code, r²SCAN+U+rVV10 single point with density of states (18 atoms, 4×4×4 k-mesh, 576-point k-mesh for the density of states, spin-polarised): 1.8 min on 16 vCPUs (AMD EPYC)."]}}